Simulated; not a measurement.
{"series": "Ions by the loss of O from Si(O)Hₙ, in the gas", "what_changes": "the number of H ligands, n", "about": "These values are gathered from the members' own records, and the series may have further members that aren't given here. A pair of members is compared in the methods that have both. The methods disagree on it if two put it in opposite orders, each by more than any stated margin, and it's otherwise too close to tell if one is within that margin. Signs are counted likewise. A percentage is null where the mean size is within the margin. Agreement between methods doesn't show that they're right.", "quantities": [{"quantity": "the threshold at 0 K of dissociative attachment, with the electron on what is lost, in eV", "methods_and_checks": ["A threshold is the least energy that an electron has to bring for the parts at rest, with no barrier or resonance calculated, and a negative one means that the step gives out energy. Single points in PySCF, in a triple-zeta basis with diffuse functions (quadruple zeta for CCSD(T)), on ωB97X-D3(BJ) structures, with a shared spin–orbit shift and, unless the value is vertical, zero-point energy. A member may never have been made. Each ion has the lowest form that any start reached. Other isomers weren't searched for, and may lie lower. Thresholds of attachment aren't checked against measurements."], "members": [{"member": "e⁻ + SiO → Si + O⁻", "ωB97M-V": 6.78, "PBE0-D3(BJ)": 6.46, "r²SCAN-D4": 6.55, "B2GP-PLYP-D3(BJ)": 6.73, "CCSD(T)": 6.73}, {"member": "e⁻ + Si(O)H → SiH + O⁻", "ωB97M-V": 4.5, "PBE0-D3(BJ)": 4.53, "r²SCAN-D4": 4.74, "B2GP-PLYP-D3(BJ)": 4.64, "CCSD(T)": 4.57}, {"member": "e⁻ + Si(O)H2 → SiH2 + O⁻", "ωB97M-V": 4.72, "PBE0-D3(BJ)": 4.78, "r²SCAN-D4": 4.95, "B2GP-PLYP-D3(BJ)": 4.93, "CCSD(T)": 4.85}], "agreement": {"margin": 0.05, "all methods": {"on_each_member's_sign": {"agree": 3, "disagree": 0}, "on_each_pair's_order": {"agree": 3, "disagree": 0}}, "PBE0-D3(BJ) against ωB97M-V": {"on_each_member's_sign": {"agree": 3, "disagree": 0}, "on_each_pair's_order": {"agree": 3, "disagree": 0}, "mean_difference": -0.0767, "mean_absolute_difference_as_percent_of_the_mean_size": 2.6, "mean_absolute_difference_in_changes_between_members_as_percent_of_their_mean_size": 16.7}, "r²SCAN-D4 against ωB97M-V": {"on_each_member's_sign": {"agree": 3, "disagree": 0}, "on_each_pair's_order": {"agree": 3, "disagree": 0}, "mean_difference": 0.08, "mean_absolute_difference_as_percent_of_the_mean_size": 4.4, "mean_absolute_difference_in_changes_between_members_as_percent_of_their_mean_size": 20.6}, "B2GP-PLYP-D3(BJ) against ωB97M-V": {"on_each_member's_sign": {"agree": 3, "disagree": 0}, "on_each_pair's_order": {"agree": 3, "disagree": 0}, "mean_difference": 0.1, "mean_absolute_difference_as_percent_of_the_mean_size": 2.5, "mean_absolute_difference_in_changes_between_members_as_percent_of_their_mean_size": 11.4}, "CCSD(T) against ωB97M-V": {"on_each_member's_sign": {"agree": 3, "disagree": 0}, "on_each_pair's_order": {"agree": 3, "disagree": 0}, "mean_difference": 0.05, "mean_absolute_difference_as_percent_of_the_mean_size": 1.6, "mean_absolute_difference_in_changes_between_members_as_percent_of_their_mean_size": 7.9}}}, {"quantity": "the threshold at 0 K of dissociative ionisation, in eV", "methods_and_checks": ["A threshold is the least energy that an electron has to bring for the parts at rest, with no barrier or resonance calculated, and a negative one means that the step gives out energy. Single points in PySCF, in a triple-zeta basis with diffuse functions (quadruple zeta for CCSD(T)), on ωB97X-D3(BJ) structures, with a shared spin–orbit shift and, unless the value is vertical, zero-point energy. A member may never have been made. Each ion has the lowest form that any start reached. Other isomers weren't searched for, and may lie lower. The check that follows covers only the members that are marked as within it. On 16 measured thresholds of dissociative ionisation (of halomethanes, three hydrides and three carbonyls), ωB97M-V is off by a mean of 0.25 eV (2.1%), which passes the limit of 3% that was set beforehand, as do its trends."], "members": [{"member": "e⁻ + SiO → Si⁺ + O + 2 e⁻", "ωB97M-V": 16.15, "PBE0-D3(BJ)": 16.02, "r²SCAN-D4": 16.33, "B2GP-PLYP-D3(BJ)": 16.11, "CCSD(T)": 16.24}, {"member": "e⁻ + Si(O)H → SiH⁺ + O + 2 e⁻", "ωB97M-V": 13.7, "PBE0-D3(BJ)": 13.98, "r²SCAN-D4": 14.43, "B2GP-PLYP-D3(BJ)": 13.88, "CCSD(T)": 13.88}, {"member": "e⁻ + Si(O)H2 → SiH2⁺ + O + 2 e⁻", "ωB97M-V": 15.24, "PBE0-D3(BJ)": 15.08, "r²SCAN-D4": 15.31, "B2GP-PLYP-D3(BJ)": 15.21, "CCSD(T)": 15.35}], "agreement": {"margin": 0.05, "all methods": {"on_each_member's_sign": {"agree": 3, "disagree": 0}, "on_each_pair's_order": {"agree": 3, "disagree": 0}}, "PBE0-D3(BJ) against ωB97M-V": {"on_each_member's_sign": {"agree": 3, "disagree": 0}, "on_each_pair's_order": {"agree": 3, "disagree": 0}, "mean_difference": -0.00333, "mean_absolute_difference_as_percent_of_the_mean_size": 1.3, "mean_absolute_difference_in_changes_between_members_as_percent_of_their_mean_size": 18.0}, "r²SCAN-D4 against ωB97M-V": {"on_each_member's_sign": {"agree": 3, "disagree": 0}, "on_each_pair's_order": {"agree": 3, "disagree": 0}, "mean_difference": 0.327, "mean_absolute_difference_as_percent_of_the_mean_size": 2.2, "mean_absolute_difference_in_changes_between_members_as_percent_of_their_mean_size": 26.9}, "B2GP-PLYP-D3(BJ) against ωB97M-V": {"on_each_member's_sign": {"agree": 3, "disagree": 0}, "on_each_pair's_order": {"agree": 3, "disagree": 0}, "mean_difference": 0.0367, "mean_absolute_difference_as_percent_of_the_mean_size": 0.6, "mean_absolute_difference_in_changes_between_members_as_percent_of_their_mean_size": 9.0}, "CCSD(T) against ωB97M-V": {"on_each_member's_sign": {"agree": 3, "disagree": 0}, "on_each_pair's_order": {"agree": 3, "disagree": 0}, "mean_difference": 0.127, "mean_absolute_difference_as_percent_of_the_mean_size": 0.8, "mean_absolute_difference_in_changes_between_members_as_percent_of_their_mean_size": 3.7}}}, {"quantity": "the threshold at 0 K of dissociative attachment, with the electron on what remains, in eV", "methods_and_checks": ["A threshold is the least energy that an electron has to bring for the parts at rest, with no barrier or resonance calculated, and a negative one means that the step gives out energy. Single points in PySCF, in a triple-zeta basis with diffuse functions (quadruple zeta for CCSD(T)), on ωB97X-D3(BJ) structures, with a shared spin–orbit shift and, unless the value is vertical, zero-point energy. A member may never have been made. Each ion has the lowest form that any start reached. Other isomers weren't searched for, and may lie lower. Thresholds of attachment aren't checked against measurements."], "members": [{"member": "e⁻ + SiO → Si⁻ + O", "ωB97M-V": 6.97, "PBE0-D3(BJ)": 6.38, "r²SCAN-D4": 6.52, "B2GP-PLYP-D3(BJ)": 6.85, "CCSD(T)": 6.72}, {"member": "e⁻ + Si(O)H → SiH⁻ + O", "ωB97M-V": 4.84, "PBE0-D3(BJ)": 4.55, "r²SCAN-D4": 4.77, "B2GP-PLYP-D3(BJ)": 4.87, "CCSD(T)": 4.72}, {"member": "e⁻ + Si(O)H2 → SiH2⁻ + O", "ωB97M-V": 5.21, "PBE0-D3(BJ)": 4.91, "r²SCAN-D4": 5.06, "B2GP-PLYP-D3(BJ)": 5.28, "CCSD(T)": 5.17}], "agreement": {"margin": 0.05, "all methods": {"on_each_member's_sign": {"agree": 3, "disagree": 0}, "on_each_pair's_order": {"agree": 3, "disagree": 0}}, "PBE0-D3(BJ) against ωB97M-V": {"on_each_member's_sign": {"agree": 3, "disagree": 0}, "on_each_pair's_order": {"agree": 3, "disagree": 0}, "mean_difference": -0.393, "mean_absolute_difference_as_percent_of_the_mean_size": 6.9, "mean_absolute_difference_in_changes_between_members_as_percent_of_their_mean_size": 14.1}, "r²SCAN-D4 against ωB97M-V": {"on_each_member's_sign": {"agree": 3, "disagree": 0}, "on_each_pair's_order": {"agree": 3, "disagree": 0}, "mean_difference": -0.223, "mean_absolute_difference_as_percent_of_the_mean_size": 3.9, "mean_absolute_difference_in_changes_between_members_as_percent_of_their_mean_size": 17.8}, "B2GP-PLYP-D3(BJ) against ωB97M-V": {"on_each_member's_sign": {"agree": 3, "disagree": 0}, "on_each_pair's_order": {"agree": 3, "disagree": 0}, "mean_difference": -0.00667, "mean_absolute_difference_as_percent_of_the_mean_size": 1.3, "mean_absolute_difference_in_changes_between_members_as_percent_of_their_mean_size": 8.9}, "CCSD(T) against ωB97M-V": {"on_each_member's_sign": {"agree": 3, "disagree": 0}, "on_each_pair's_order": {"agree": 3, "disagree": 0}, "mean_difference": -0.137, "mean_absolute_difference_as_percent_of_the_mean_size": 2.4, "mean_absolute_difference_in_changes_between_members_as_percent_of_their_mean_size": 9.9}}}]}